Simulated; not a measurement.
{"step": "chd* → cyclo[CH2CHCHCHCHCH]* + H*", "covered_by": "PF3*, 3 in the cell, or 3.0 a nm²", "abbreviations": {"chd": "1,3-cyclohexadiene, C6H8"}, "face": "Rh(111)", "about": "Part of a network of reactions for the thermal atomic layer deposition of Rh on itself. The slab was cut from the crystal at rev-vdW-DF2's lattice (a = 3.811 Å), and is 6.6 Å thick, with its lowest 50% of atoms held. In rev-vdW-DF2's tests of this slab with Cl, CO and an adatom, a finer k-mesh than the energies' moved an energy of adsorption by up to 0.01 eV (0.6%), a wider cell (where the site was the same) by 0.04 eV (2.1%), and more held layers by 0.06 eV (3.0%), where the percentages are of those energies' mean size. The clean slab has no moment in rev-vdW-DF2, but r²SCAN+rVV10 has a magnetic state that is 3 meV an atom lower, which isn't used.", "method": "Plane-wave PAW DFT in our DFT code. rev-vdW-DF2 made the structures and vibrations, from starts that learned potentials proposed, and r²SCAN+rVV10, optB88-vdW and RPBE are single points on those structures. optB88-vdW is close kin to rev-vdW-DF2, so their agreement shows little. RPBE has no dispersion, so it binds large fragments too weakly, to the slab and to each other. A star marks what is adsorbed. Energies are electronic, with no zero-point energy unless they say so. PET-MAD ran with D3 dispersion. The slab is Rh64, with its lowest 32 atoms held, in a cell of 1.01 nm² by 25 Å, with a dipole correction. Its k-mesh is 2×2 shifted for structures and 3×3 shifted for energies, which are extrapolated from a Gaussian smearing of 0.2 eV. Each energy had a search for lower electronic states. rev-vdW-DF2's also tested for a magnet, and the other methods have spin only where it found one. In a bond or a structure the slab's atoms are marked (s) and the layer's (l), and z is from the slab's highest atom under the layer alone. Atoms count as bonded within 1.22 times the sum of their covalent radii plus 0.1 Å, and hollows of different stacking aren't told apart. Wavenumbers are with the slab held still, so by the reduced mass the stretch of a bond to one of its atoms is too low, by up to about half where that atom is much the lighter. The layer is held still too, so the stretch of a heavy atom's bond to one of its light atoms can be several times too low. The layer's copies are spectators, and whatever the equation names is added to them. Every structure has that same count, which stay whole on the slab but are arranged anew, and its energy is taken against the layer alone, as its own search arranged it, which needn't be the lowest way. What is added can squeeze the spectators into the rest of a small cell, which can cost more than on a wide face at this coverage. Only a metal atom that is added, bare or in a complex, may bond to spectators, and not if one of its ligands is their like. Any other bond to one counts as another species, and so as another step. Whether such a layer would form, or last at a process's temperature, isn't tested here. Each reactant and product is at its lowest found, in a cell of its own with the whole layer.", "the_layer_alone_in_rev-vdW-DF2": {"copies_by_their_bonds": {"P to 1 Rh": 3}}, "search": "The learned potential PET-MAD began 18 scans and 40 guesses with the bonds half made, tried tops in 80 further arrangements of the spectators, and refined the lowest. DFT tried 3 of its lowest paths, and a lower one may exist. Moves between sites, of the spectators too, are taken to be faster than the step.", "known_errors": ["Against 15 barriers of small molecules on Ru, Rh, Ir and NiAl, derived from measurements (three are those of functionals that match molecular beams, one of them RPBE), the mean absolute error was 0.41 eV (46% of the mean size) in rev-vdW-DF2, 0.50 (55%) in r²SCAN+rVV10, 0.35 (39%) in optB88-vdW and 0.16 (18%) in RPBE. On average rev-vdW-DF2 put the 7 from the gas 0.56 eV (77%) too low, the 5 splittings on the surface 0.29 eV (31%) too low and the 3 recombinations 0.28 eV (22%) too high. In rev-vdW-DF2, 29 differences between them of over 0.2 eV (0.87 on average) were 58% off, and 86% had the right sign. So rev-vdW-DF2 missed our pass mark (0.2 eV and 25%, with differences under 50% off and 85% right in sign). RPBE met it. Trends between faces are barely tested. No measured case had a halogen, a precursor or a large ligand, or was on Mo or a silicide.", "That check is of clean faces. Among spectators only two values were checked, water's binding among O on Ru and CO's barrier to burning among O on Rh (with 0.44 of a layer, against the measured 0.5), and the mean absolute error was 0.18 eV (20% of the mean size) in rev-vdW-DF2, 0.33 (37%) in r²SCAN+rVV10, 0.18 (21%) in optB88-vdW and 0.27 (30%) in RPBE. These are too few for a pass.", "A lower arrangement may exist. A fragment that is no step's reactant has seldom had such a start.", "Of 161 random states and tops on covered faces, a search twice as long from another seed found one lower by over 0.1 eV for 29 (18%), by 1.12 eV at most, and only a higher one for 25. It found one for 1 of the 2 that had none.", "In 14 random cases with no spin in the narrower cells, VASP's r²SCAN+rVV10 gave the saddles' heights over their two ends within 0.008 eV of this program's on average (1.0% of their mean size), and 0.04 eV at worst."], "outcome": "The top is a saddle that was converged on DFT's forces, with a negative curvature along its mode. DFT relaxations from its two sides gave the structures before and after it. Those could stop at 0.05 eV/Å, so either may be a shelf and no true minimum. The saddle's mode hardly changes the reacting C–H distance, so it's mainly another motion, such as a turn, a slide or an approach to the slab.", "top_above_the_reactants_eV": {"covered": {"rev-vdW-DF2": 0.35, "r²SCAN+rVV10": 0.36, "optB88-vdW": 0.39, "RPBE": 0.42, "range": "0.07 eV, 18% of their mean size (0.04 eV without RPBE)"}, "clean": {"rev-vdW-DF2": 0.29, "r²SCAN+rVV10": 0.28, "optB88-vdW": 0.32, "RPBE": 0.31}}, "top_above_the_free_molecule_eV": {"covered": {"rev-vdW-DF2": -1.95, "r²SCAN+rVV10": -2.37, "optB88-vdW": -1.87, "RPBE": 0.34, "range": "2.71 eV, 166% of their mean size (0.50 eV without RPBE)", "signs": "differ, but only by RPBE's"}, "clean": {"rev-vdW-DF2": -2.11, "r²SCAN+rVV10": -2.53, "optB88-vdW": -1.98, "RPBE": -0.39}}, "rise_of_the_top_from_the_clean_face_eV": {"rev-vdW-DF2": 0.16, "r²SCAN+rVV10": 0.16, "optB88-vdW": 0.11, "RPBE": 0.73, "range": "0.62 eV, 214% of their mean size (0.05 eV without RPBE)", "signs": "agree"}, "rates": {"about": "By transition-state theory, at kT/h over the highest in free energy of the top and the two sides, with no tunnelling, diffusion or count of equivalent paths. Where two fragments meet, a constant is per site, and is to be multiplied by both coverages. The adsorbate's atoms vibrate harmonically on a rigid slab, with imaginary modes and those under 50 cm⁻¹ raised to that, which understates the entropy of what is loosely bound. They leave out the layer's own vibrations and the entropy of its arrangements. The products apart have no energy here, so no rise to them is counted.", "°C": [200, 300, 400], "forward": {"rev-vdW-DF2_zero_point_change_to_the_top_eV": -0.03, "rev-vdW-DF2_prefactor_over_the_top_at_300_°C_per_s": "1.5e+13", "log10_rate_constant_per_s": {"rev-vdW-DF2": [9.7, 10.3, 10.8], "r²SCAN+rVV10": [9.6, 10.2, 10.7], "optB88-vdW": [9.3, 10.0, 10.5], "RPBE": [8.9, 9.7, 10.3], "range": [0.8, 0.6, 0.5], "range_without_RPBE": [0.4, 0.3, 0.3]}}, "from_the_gas": {"about": "Of an ideal gas that is trapped at every collision, and then either leaves or takes this step, on 15 sites a nm². It assumes a free way to where the path begins, which may be a ready hole in the layer, so the real chance may be orders of magnitude lower.", "collisions_per_site_and_s_at_10_Pa": [9000.0, 8200.0, 7600.0], "log10_chance_per_collision_if_the_way_in_is_free": {"rev-vdW-DF2": [0.0, 0.0, 0.0], "r²SCAN+rVV10": [0.0, 0.0, 0.0], "optB88-vdW": [0.0, 0.0, 0.0], "RPBE": [-9.3, -8.6, -8.0], "range": [9.3, 8.6, 8.0], "range_without_RPBE": [0.0, 0.0, 0.0]}}}, "in_rev-vdW-DF2": {"apart": {"chd*": "C to 1 Rh (×4)", "H*": "H to 3 Rh"}, "along_the_path": {"before": {"eV_against_the_top_on_the_structures_mesh": -0.25, "parting_C10–H11_Å": 1.1, "bonded": "C to 1 Rh (×4)"}, "top": {"eV_against_the_top_on_the_structures_mesh": 0.0, "parting_C10–H11_Å": 1.13, "bonded": "C to 1 Rh (×4)"}, "after": {"eV_against_the_top_on_the_structures_mesh": -0.47, "parting_C10–H11_Å": 2.15, "bonded": "C to 1 Rh (×5); H to 3 Rh"}}, "at_the_top": {"bonds_to_the_slab_Å": {"C1–Rh(s)": [2.13], "C3–Rh(s)": [2.24], "C5–Rh(s)": [2.17], "C13–Rh(s)": [2.17]}, "own_bonds_Å": {"C1–C3": 1.46, "C3–C5": 1.43, "C5–C7": 1.51, "C7–C10": 1.53, "C1–C13": 1.46, "C10–C13": 1.52}, "bader_charge_e": 0.08, "bader_charges_e": {"C1": -0.08, "C3": -0.09, "C5": -0.07, "C7": 0.05, "C10": -0.0, "C13": -0.1}, "work_function_eV": {"the_layer_alone": 5.61, "with_it": 5.08}, "wavenumbers_cm-1": "167i 71 121 137 161 310 342 402 510 531 544 701 763 798 820 837 877 902 946 953 991 1065 1102 1128 1145 1196 1239 1285 1313 1331 1359 1371 1395 1415 2532 2890 2946 2996 3001 3034 3045 3052", "to_the_nearest_spectators_Å": ["H14–F(l) 2.42", "H2–P(l) 2.81", "H9–P(l) 2.92"], "structure_Å": "C1 0.00 0.00 1.94; H2 0.89 -0.40 2.44; C3 -1.21 -0.81 1.95; H4 -1.11 -1.89 2.13; C5 -2.49 -0.20 2.16; H6 -3.31 -0.86 2.43; C7 -2.53 1.14 2.85; H8 -2.49 0.92 3.94; H9 -3.50 1.64 2.69; C10 -1.40 2.10 2.50; H11 -1.80 2.88 1.79; H12 -1.10 2.73 3.36; C13 -0.15 1.45 1.94; H14 0.77 1.98 2.20; Rh(s) 0.53 -0.30 -0.11; Rh(s) -2.22 -0.32 0.01; Rh(s) -0.79 2.05 -0.05; F(l) 0.70 4.31 2.88; P(l) 2.12 -2.90 2.11; P(l) -6.34 2.03 2.13"}}, "notes": ["On the clean face, the saddle's mode hardly changes the reacting C–H distance, so it's mainly another motion, such as a turn, a slide or an approach to the slab."], "doubts": ["The barrier to getting through the layer from the gas has no estimate here, and may be what limits this step."], "run_times": ["a search for a fragment's layers with the learned potential PET-MAD (96 atoms): 1,648 s on 16 vCPUs (AMD EPYC).", "anneals by molecular dynamics, and relaxations with a learned potential, and not DFT (76 atoms): 96 s on one shared H100.", "relaxations with a learned potential, and not DFT (76 atoms): 1 s on one shared H100.", "rev-vdW-DF2 relaxation of a slab in our DFT code, 5 runs (76 atoms): 60 to 144 s each on 16 vCPUs (AMD EPYC).", "rev-vdW-DF2 single point on a slab in our DFT code, with a search for lower electronic states, 4 runs (76 to 90 atoms): 34 to 2,263 s each on 16 vCPUs (AMD EPYC, Intel Xeon).", "a search for a fragment's poses with the learned potential PET-MAD (78 atoms): 771 s on 16 vCPUs (AMD EPYC).", "a search for a step's saddles with the learned potential PET-MAD, 2 runs (78 to 90 atoms): 561 to 1,474 s each on 16 vCPUs (AMD EPYC).", "a search for a fragment's poses among spectators with the learned potential PET-MAD (90 atoms): 460 s on 16 vCPUs (Intel Xeon).", "rev-vdW-DF2 search for a saddle and its ends in our DFT code, with the learned potential PET-MAD choosing the steps (90 atoms): 1,181 s on 16 vCPUs (AMD EPYC).", "r²SCAN+rVV10 single point on a slab in our DFT code, with a search for lower electronic states, 2 runs (76 to 90 atoms): 227 to 426 s each on 16 vCPUs (AMD EPYC, Intel Xeon).", "optB88-vdW single point on a slab in our DFT code, with a search for lower electronic states, 2 runs (76 to 90 atoms): 82 to 214 s each on 16 vCPUs (AMD EPYC, Intel Xeon).", "RPBE single point on a slab in our DFT code, with a search for lower electronic states, 2 runs (76 to 90 atoms): 60 to 105 s each on 16 vCPUs (AMD EPYC, Intel Xeon).", "rev-vdW-DF2 force constants of an adsorbate by finite differences in our DFT code, 3 runs (90 atoms): 464 to 705 s each on 16 vCPUs (AMD EPYC, Intel Xeon)."]}